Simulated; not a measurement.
{"material": "amorphous B₅₁Al₂₉Si₂₀ oxide", "nominal_atomic_percent": {"Al": 11.15, "B": 19.62, "O": 61.54, "Si": 7.69}, "how_its_cells_were_made": "The learned potential PET-MAD-S 1.6 cooled 6 melts of about 99 atoms (starting temperature 3500 to 4300 K) at 95 to 120 K/ps, with its pressure corrected to DFT's, to 45% of their starting temperature, and then to 300 K in a few ps. VASP, in r²SCAN+rVV10 without spin, then relaxed each glass's atoms and volume at 0 K. Springs kept the hot anions from pairing. So fast a quench leaves more disorder than a real glass has, and the composition may really crystallise or unmix.", "cell": "Number 3 of 6. One cell's values scatter about the glass's.", "atoms_in_the_cell": {"Al": 11, "B": 19, "O": 61, "Si": 8}, "structure": {"method": "A learned potential's quench, last relaxed in r²SCAN+rVV10 by our DFT code.", "cubic_cell_side_angstrom": 10.561, "positions_angstrom": {"Al": [[5.29, 9.37, 9.86], [8.01, 2.75, 9.27], [10.45, 5.79, 2.99], [3.01, 2.92, 8.56], [8.84, 8.52, 10.0], [6.69, 0.41, 7.36], [0.55, 5.19, 6.0], [0.8, 7.51, 0.26], [0.16, 4.31, 9.78], [6.95, 2.69, 6.08], [5.23, 8.32, 4.8]], "B": [[2.48, 9.68, 0.37], [7.46, 3.23, 2.75], [10.35, 6.77, 8.36], [10.28, 2.73, 7.5], [7.53, 0.24, 10.35], [0.24, 10.02, 3.91], [2.45, 0.84, 7.11], [1.38, 1.11, 1.32], [3.77, 7.17, 7.95], [8.98, 6.84, 5.14], [7.98, 9.07, 5.74], [2.38, 5.11, 10.52], [4.54, 1.28, 5.58], [7.6, 5.69, 2.17], [10.34, 8.33, 2.18], [3.32, 5.1, 6.89], [4.13, 7.12, 10.16], [1.8, 7.17, 6.61], [3.67, 4.76, 2.11]], "O": [[1.03, 5.82, 10.5], [0.37, 1.6, 2.07], [0.2, 3.7, 6.69], [10.21, 6.16, 4.78], [10.12, 1.44, 7.12], [5.74, 10.0, 8.32], [7.3, 2.06, 7.77], [7.75, 7.19, 9.77], [4.18, 1.58, 4.3], [4.18, 5.95, 7.53], [2.59, 7.71, 7.62], [1.56, 7.96, 5.52], [10.04, 3.68, 0.66], [8.27, 10.3, 6.46], [6.75, 6.73, 1.93], [0.41, 4.15, 3.09], [2.28, 8.4, 0.04], [7.9, 6.07, 5.03], [7.2, 6.18, 7.46], [9.88, 8.41, 0.89], [10.38, 7.87, 9.15], [2.7, 4.51, 1.2], [8.43, 2.22, 5.34], [1.5, 10.31, 1.1], [8.72, 2.75, 2.71], [1.79, 10.35, 6.55], [4.12, 3.77, 2.94], [3.45, 5.99, 10.08], [4.27, 2.31, 9.64], [10.14, 0.33, 4.69], [2.32, 1.89, 0.74], [8.91, 5.98, 2.29], [1.96, 4.08, 9.47], [10.01, 9.23, 3.11], [4.84, 7.81, 0.56], [6.47, 2.47, 3.35], [4.49, 7.79, 8.97], [3.69, 10.33, 10.54], [8.51, 10.14, 9.6], [4.72, 1.53, 1.67], [5.39, 6.69, 5.41], [9.57, 5.66, 8.73], [3.36, 3.8, 7.09], [2.28, 5.72, 6.12], [4.17, 6.02, 2.29], [7.05, 4.44, 2.27], [7.46, 4.41, 9.47], [6.53, 10.01, 0.33], [3.89, 9.26, 5.35], [6.28, 4.23, 5.93], [9.8, 3.07, 8.77], [5.06, 8.38, 3.1], [7.59, 1.59, 10.47], [0.67, 7.26, 2.28], [0.47, 6.6, 7.2], [9.01, 8.14, 5.6], [2.0, 1.56, 8.15], [1.6, 9.92, 3.95], [6.75, 8.99, 5.34], [5.89, 1.23, 5.92], [3.69, 1.18, 6.61]], "Si": [[5.23, 7.2, 2.08], [10.2, 3.08, 2.13], [2.3, 9.4, 5.33], [4.87, 2.36, 3.05], [6.57, 5.8, 5.98], [9.28, 0.98, 5.84], [3.83, 1.47, 0.34], [7.84, 5.84, 8.9]]}}, "density": {"method": "The volume that VASP's r²SCAN+rVV10 gave after the learned potential's quench.", "known_error": "It was 4% from the measured density (root mean square) in 45 oxide glasses and dense films.", "g_per_cm3": 2.4}, "thermal_conductivity": {"method": "Calculated by the harmonic theory of Allen and Feldman, in r²SCAN+rVV10 without spin, by our plane-wave PAW DFT code. That relaxed the cell's atoms again at its volume, to 0.003 eV/Å, and found its force constants by perturbation theory, at 500 eV and Γ. They were interpolated to 4×4×4 wavevectors, with the long-ranged forces of the Born charges. A mode's diffusivity sums its couplings to the others by the heat flux, and we gave that sum's delta function a Gaussian's standard deviation of 1.8 meV, which is four spacings of the lower half of the modes. The modes have Bose–Einstein statistics, and the structure is frozen at every temperature. Anharmonicity, the long free paths of sound waves, any electrons' heat and a film's interfaces are left out.", "known_error": "It usually reads low, and it failed its check on films. For about 55 bulk oxide glasses at room temperature, it gave a median 0.8 of the measured value, and 0.65 to 1.1 for eight in ten. About a quarter of those were measured as diffusivities, which we multiplied by our own heat capacities. For 19 oxide and nitride films the median was 0.8 too, but that range was 0.5 to 1.6, and it predicted the changes between one laboratory's films no better than assuming none. In–Zn and In–Ga–Zn oxides read 0.45 to 0.75, and no oxide of Hf or Zr could be checked. Other temperatures are nearly unchecked, and the cold values can be much lower still, as Si₃N₄'s was at 100 K.", "at_300_k_w_per_m_k": 0.81, "along_x_y_and_z_at_300_k_w_per_m_k": [0.75, 0.924, 0.755], "by_temperature_w_per_m_k": {"100 K": 0.402, "150 K": 0.558, "200 K": 0.668, "250 K": 0.749, "300 K": 0.81, "400 K": 0.897, "500 K": 0.953, "600 K": 0.992}}, "dielectric_response": {"method": "Perturbation theory in r²SCAN+rVV10 by our DFT code, on a shifted 2×2×2 mesh, with the ions' part from the harmonic modes at Γ. One soft mode can dominate that part in a cell.", "known_error": "These weren't themselves checked against measurements. In 356 oxide cells both constants were a median 2% above those of a method in VASP, whose static constant erred by about 25% against measured oxides. That one was 1.6 to 1.8 times too high for five of nine films with much La or Zr, and only 0.4 to 0.6 of the four highest measured constants, those of Nb₂O₅, SrTa₂O₆, LaLuO₃ and a bismuth borate.", "electronic_dielectric_constant": 2.4, "static_dielectric_constant": 5.19, "mean_born_charges_e": {"Al": 2.73, "B": 2.25, "O": -1.62, "Si": 3.27}}, "run_times": ["r²SCAN+rVV10 relaxation, perturbation theory with a field and Allen–Feldman sums in our DFT code (99 atoms): 370 s on 16 vCPUs (AMD EPYC)."]}